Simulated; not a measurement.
{"formula": "LiSrNiF6", "space_group": "P-31c", "property": "electric field gradients and quadrupole couplings", "method": {"name": "r²SCAN+U (U = 2.4 eV on Ni)", "program": "our DFT code", "known_error": "In our tests on 74 crystals, none a known magnet or with a U, 83 quadrupole couplings lay typically 10% from the measured ones, but small ones can be far off, and in four salts with nearly degenerate d orbitals Fe's Mössbauer splittings were mostly 1.6 to 3 times too large."}, "notes": ["The gradients are for atoms at rest. Vzz is the tensor's principal value of largest size. A coupling is the size of eQVzz/h, for the isotope's tabulated quadrupole moment Q (Stone, IAEA, INDC(NDS)-0833, 2021).", "The gradient at Ni is less sure than the known error says. In our repeats of gradients over 0.3 × 10²¹ V/m² that passed our other checks, our DFT code's and VASP's sizes differed by over a quarter at 17 of 48 sites of Ni and 12 of 44 of Ir, against 4% of all others.", "The gradients are those of the magnetic state, whose order, uneven filling of the orbitals or slight distortion can give a site a gradient or an asymmetry that the structure's symmetry forbids. Where it makes a site's atoms differ, the largest is given. An NQR line leaves out the hyperfine field of that order, which would split it.", "The remaining notes are on the crystal's structure and ground state.", "In our tests on five chlorides and bromides, the gap in r²SCAN with a U was up to 1.5 eV too narrow. We have tested no fluoride, whose gap may be several eV too narrow.", "r²SCAN+U can choose the wrong magnetic order, or give one to a crystal that really has none."], "caution": "The crystal's structure or ground state is in some doubt; see the notes after the results.", "values": {"sites": {"Li": {"Vzz_1e21_V_per_m2": 0.0}, "Sr": {"Vzz_1e21_V_per_m2": -4.38, "asymmetry": 0.0, "isotope": "87Sr", "quadrupole_coupling_size_MHz": 32.3, "highest_NQR_line_MHz": 5.39}, "Ni": {"Vzz_1e21_V_per_m2": 16.7, "asymmetry": 0.0, "isotope": "61Ni", "quadrupole_coupling_size_MHz": 65.6, "highest_NQR_line_MHz": 32.8}, "F": {"Vzz_1e21_V_per_m2": 8.91, "asymmetry": 0.25}}}, "structure": {"cell": {"a": 5.15, "c": 10.383}, "sites": [["Li", "2c", "1/3", "2/3", 0.25], ["Sr", "2b", 0, 0, 0], ["Ni", "2d", "2/3", "1/3", 0.25], ["F", "12i", 0.0171, 0.3755, 0.6466]], "relaxed_in": "r²SCAN+U (U = 2.4 eV on Ni)", "starting_structure": "a calculated one from the Materials Project"}, "ground_state": {"method": "r²SCAN+U", "program": "our DFT code", "energy_above_hull_meV_per_atom": 27, "magnetic_order": "antiferromagnetic", "kind_of_order_is_decided_in_this_method": false}, "notes_on_the_results": {"notes": ["At Li, Vzz is under 0.005 in size, and is counted as zero.", "The remaining notes are on the crystal's structure and ground state.", "Another structure of this formula, one from the Materials Project in space group Cc, which starts out like the crystal and relaxes to a lower minimum that is 2% smaller in volume, lies 12 meV per atom below the crystal.", "The magnetic order is undecided, since the lowest states are too close to rank with confidence.", "The gap depends on the order: in r²SCAN+U and on the same k-points, another state, with a net moment of 3.0 μB per formula unit, has a gap that is 0.07 eV narrower.", "The electrons with a U may settle in several states, and this is the lowest that a search found in this cell."]}, "run_times": {"this_property": ["Our DFT code, r²SCAN+U single point with electric field gradients (18 atoms, 196 k-points, spin-polarised): 23 s on 16 vCPUs (AMD EPYC)."]}}